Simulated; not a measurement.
{"formula": "La3Au4Zn4", "space_group": "Immm", "property": "Bader charges", "method": {"name": "r²SCAN, with Bader's analysis of the density", "program": "our DFT code", "known_error": "In our tests on over 100 crystals, our DFT code's and VASP's mean charges of an element differed by 0.01 e in the median, and by about 0.3 e at most, in perchlorates, where our DFT code's match a calculation with all the electrons."}, "notes": ["Sites are numbered by element in the order of the structure's list, and are given only where an element's atoms differ by 0.05 e or more.", "A Bader charge is not an oxidation state: in a salt it's usually smaller, and in an alloy it also counts how the atoms share the space.", "Our own script averages the atoms' charges, and gives any maximum of the density on a bond between two like atoms of a non-metal or metalloid to those atoms.", "Electrons between the atoms, as in an electride, count as an atom's unless the density has a maximum there.", "The values leave out spin–orbit coupling."], "values": {"mean_charges_e": {"La": 1.54, "Au": -1.26, "Zn": 0.1}, "charges_of_unlike_sites_e": {"La1": 1.59, "La2": 1.52, "Au1": -1.3, "Au2": -1.23}, "mean_basin_volumes_Å3": {"La": 22.2, "Au": 27.1, "Zn": 15.9}}, "structure": {"cell": {"a": 4.405, "b": 7.321, "c": 14.788}, "sites": [["La", "2a", 0, 0, 0], ["La", "4j", 0.5, 0, 0.3672], ["Au", "4h", 0, 0.197, 0.5], ["Au", "4i", 0, 0, 0.2158], ["Zn", "8l", 0, 0.314, 0.3294]], "relaxed_in": "r²SCAN", "starting_structure": "a calculated one from the Alexandria database"}, "ground_state": {"method": "r²SCAN", "program": "our DFT code", "energy_above_hull_meV_per_atom": 4, "magnetic_order": "none"}, "run_times": {"this_property": ["Our DFT code, r²SCAN single point with Bader charges (11 atoms, 432 k-points): 14 s on 16 vCPUs (AMD EPYC)."]}}